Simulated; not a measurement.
{"what": "Modifying a surface, as before an etch: added Br, on bare HfN(100)", "coverage": "4 Br atoms in the cell, which is 4.9 per nm², or 1/2 for each (1×1) cell of the unreconstructed face", "series": "The coverage changes, through 1, 2, 4, 6, 8 and 12 in the cell.", "method": "Plane-wave PAW DFT in our DFT code, with a smooth cutoff centred on 570 eV, a shifted 4×4 mesh, a dipole correction, and Gaussian smearing of 0.2 eV, extrapolated to zero. Slabs and gases were relaxed in r²SCAN+rVV10. RPBE and rev-vdW-DF2 are single points on the r²SCAN+rVV10 structures and lattice, and of those only rev-vdW-DF2 has dispersion. The cell keeps the untreated lattice, so a modified layer can be strained. Energies have no zero-point, thermal or spin–orbit terms, and none is a barrier. Each slab's energy had a search for lower electronic states, spin-polarised ones included. Each gas is the lowest of a few shapes, in each functional's own lowest spin, which needn't be the measured ground state.", "starting_surface": "Hf₃₂N₃₂, over 81.5 Å². The slab was cut from the bulk crystal, with 4 atomic layers. The lowest 2 are held at the bulk's places.", "search": "Basin hopping with short anneals, on the learned potentials PET-MAD-XS and PET-MAD-S (1.6), which have no spin, tried 7,226 structures, with the added atoms on the surface, in its bonds and beneath it. The lowest structures with other added elements were also tried here, first on a learned potential. The surface's own atoms could move, but none was added or lost. A structure didn't count if a molecule had come off, if two like added atoms had bonded, if one lay among the held atoms, or if it stood over 6 Å above the starting top. DFT calculated 15 of them and relaxed 1, with PET-MAD-S choosing the optimiser's steps. DFT ranked them without spin, apart from the few that had a search for lower states. The lowest in this cell needn't be the real surface's form, nor one that it can reach.", "known_errors": "This surface's values haven't been checked against measurements. On elemental metals, r²SCAN+rVV10 overbound 14 measured adatoms by a mean 12% of their bonds (0.41 eV), and RPBE erred by 5%. Against nine measured enthalpies of reactions among main-group gases, the bare electronic energies were off by a mean 2% (0.16 eV) in r²SCAN+rVV10, 8% in RPBE, 5% in rev-vdW-DF2 and 2% in HSE06. Against four of tungsten's fluorides, which also lack spin–orbit coupling, r²SCAN+rVV10 overbound by a mean 7% (0.9 eV). Removal energies haven't been checked against measurements, and aren't etch rates. They can jump by several eV between coverages, with how well the hole heals. Of about 1,600 whose remaining atoms another calculation also reached, a fifth were over 10% lower with the rest in its lowest known form. RPBE's removal energies can be far below the others'. In one test each on Si, TiN and HfO₂, relaxing the slabs in RPBE at its own volume raised them by 1, 5 and 19% (up to 0.65 eV), which closed under a fifth of that difference. A second search, twice as hard and from another seed, ended over 0.05 eV a cell above or below the first in 3 of 78 plain overlayers, and in 33 of 76 rebuilt layers. Those 33 differed by a median 3% of the mean reaction energy (0.04 eV), and four by over 10%. On the same structures and one k-point, VASP differed from our DFT code by a mean 0.7% in both 173 reaction energies (0.01 eV) and 100 removal energies (0.03 eV).", "doubts": ["Some of these results are doubtful; see the notes after them."], "lowest_structure_in_r²SCAN+rVV10": "The added atoms lie on the surface, and break none of its back bonds.", "reaction_energies_eV (negative is downhill)": [{"reaction": "1/2 Br₂(g) → Br(surface)", "mean_from_the_starting_surface": {"r²SCAN+rVV10": -3.27, "RPBE": -2.55, "rev-vdW-DF2": -2.87}, "methods_on_its_sign": "they agree", "mean_from_2_to_4_in_the_cell": {"r²SCAN+rVV10": -3.17, "RPBE": -2.39, "rev-vdW-DF2": -2.78}}, {"reaction": "Br(g) → Br(surface)", "mean_from_the_starting_surface": {"r²SCAN+rVV10": -4.44, "RPBE": -3.67, "rev-vdW-DF2": -4.11}, "methods_on_its_sign": "they agree"}, {"reaction": "HBr(g) → Br(surface) + 1/2 H₂(g)", "mean_from_the_starting_surface": {"r²SCAN+rVV10": -2.75, "RPBE": -2.08, "rev-vdW-DF2": -2.43}, "methods_on_its_sign": "they agree"}], "taking_off_an_atom": {"about": "The energy to take one atom of the surface into the gas, alone or with ligands from within 5 Å. PET-MAD-S ranked up to 12 unlike atoms that have enough within that reach, mostly with only their own and the nearest others, and DFT relaxed what the easiest of those left behind. That had no further search, so each value is an upper bound on its reaction's energy in this cell. A lone atom was taken from a modified site. Bonds and moves are net changes, since a like atom can drop into the hole. Only these products were tried.", "from_this_surface": [{"leaves_as": "HfBr(g)", "its_unpaired_electrons_in_r²SCAN+rVV10": 1, "energy_eV": {"r²SCAN+rVV10": 8.39, "RPBE": 6.66, "rev-vdW-DF2": 8.22}, "methods_on_the_sign": "they agree", "bonds_cut": {"Hf–N": 5}, "its_ligands": "It had 1 of its 1 ligand already.", "atoms_tried": 2, "largest_move_of_the_rest_Å": 0.15, "doubts": ["Some of these results are doubtful; see the notes after them."], "notes_on_the_results": {"doubts": ["It's magnetic in r²SCAN+rVV10 (1.0 μB over all atoms) but hardly or not at all in RPBE, so that may be r²SCAN's known excess of magnetism."]}}, {"leaves_as": "HfBr₄(g)", "its_unpaired_electrons_in_r²SCAN+rVV10": 0, "energy_eV": {"r²SCAN+rVV10": 7.13, "RPBE": 4.52, "rev-vdW-DF2": 6.42}, "methods_on_the_sign": "they agree", "bonds_cut": {"Hf–N": 5, "Hf–Br": 4}, "its_ligands": "It had none of its 4 ligands, and took 4 from other atoms.", "atoms_tried": 1, "largest_move_of_the_rest_Å": 0.27}], "from_the_starting_surface": [{"leaves_as": "Hf(g)", "its_unpaired_electrons_in_r²SCAN+rVV10": 2, "energy_eV": {"r²SCAN+rVV10": 8.68, "RPBE": 7.59, "rev-vdW-DF2": 8.72}, "methods_on_the_sign": "they agree", "bonds_cut": {"Hf–N": 5}, "atoms_tried": 1, "largest_move_of_the_rest_Å": 0.16}]}, "the_modified_layer": {"about": "All in r²SCAN+rVV10, as means over each group. For the surface's own atoms, two numbers are the values before and after the modification. Bonds are judged by distance. A back bond joins two of the starting surface's atoms, other than H and terminal groups, and counts as broken once it's 25% longer or another atom has gone into it. ICOHP (more negative for a stronger covalent bond, and not a bond energy) and the bond order ICOBI come from our DFT code's own, still provisional projection, and compare only between bonds of the same elements. Bader's charges are left out where their basins are in doubt. Löwdin's depend on the projection, and show only trends.", "added_atoms": [{"atoms": "4 Br, bonded to 1 Hf", "height_over_those_Å": 2.53, "Bader_charge_e": -0.62, "Löwdin_charge_e": -0.26, "Br–Hf": {"length_Å": 2.527, "ICOHP_eV": -5.18, "ICOBI": 0.94}}], "lowest_and_highest_added_atom_over_the_starting_top_Å": [2.62, 2.62], "mean_distance_to_the_nearest_like_added_atom_Å": {"Br": 4.51}, "the_surface's_atoms": [{"atoms": "4 Hf, bonded to 1 Br of the added atoms", "rise_Å": 0.25, "Bader_charge_e": [2.04, 2.27], "change_of_Löwdin_charge_e": 0.09, "back_bonds_an_atom": {"before": 5.0, "kept": 5.0}, "kept_back_bonds": {"to": "N", "length_Å": [2.238, 2.278], "ICOHP_eV": [-4.08, -3.67], "ICOBI": [0.585, 0.506]}}], "broken_back_bonds_in_the_cell": 0, "the_cell's_net_and_summed_absolute_moments_μB": {"after": [0.89, 0.9], "note": "0.9 of that last sum lies on the held atoms at the slab's back, and not in the modified layer."}}, "levels_eV": {"work_function_before_and_after": {"r²SCAN+rVV10": [2.45, 5.22], "RPBE": [2.22, 5.05], "rev-vdW-DF2": [2.84, 5.36]}, "its_change": {"r²SCAN+rVV10": 2.77, "RPBE": 2.84, "rev-vdW-DF2": 2.52}}, "other_structures": {"others_that_r²SCAN+rVV10_relaxed_to_within_0.01_to_0.2_eV_a_cell": 0}, "structure": {"about": "Relaxed in r²SCAN+rVV10, in Cartesian Å, and without its 32 deepest atoms.", "cell": [[9.03, 0.0, 0.0], [0.0, 9.03, 0.0], [0.0, 0.0, 26.0]], "added": ["Br 4.52 4.52 11.46", "Br 4.52 0.00 11.46", "Br 9.03 4.52 11.46", "Br 9.03 0.00 11.46"], "others": ["Hf 0.00 4.51 8.93", "Hf 0.00 0.00 8.93", "Hf 4.51 4.51 8.93", "Hf 4.52 9.03 8.93", "N 4.51 6.77 8.73", "N 6.77 4.51 8.73", "N 6.77 0.00 8.73", "N 0.00 2.26 8.73", "N 2.26 4.51 8.73", "N 4.51 2.26 8.73", "N 0.00 6.77 8.73", "N 2.26 0.00 8.73", "Hf 2.26 6.77 8.71", "Hf 2.26 2.26 8.71", "Hf 6.77 6.77 8.71", "Hf 6.77 2.26 8.71", "N 0.00 4.51 6.61", "N 0.00 0.00 6.61", "N 4.51 4.51 6.61", "N 4.52 0.00 6.61", "N 2.26 6.77 6.59", "N 2.26 2.26 6.59", "N 6.77 6.77 6.59", "N 6.77 2.26 6.59", "Hf 6.77 4.51 6.49", "Hf 0.00 6.77 6.49", "Hf 6.77 0.00 6.49", "Hf 0.00 2.26 6.49", "Hf 2.26 4.51 6.49", "Hf 4.51 6.77 6.49", "Hf 2.26 0.00 6.49", "Hf 4.51 2.26 6.49"]}, "notes_on_the_results": {"doubts": ["It's magnetic in r²SCAN+rVV10 (0.9 μB over all atoms) but hardly or not at all in RPBE, so that may be r²SCAN's known excess of magnetism."]}, "run_times": ["r²SCAN+rVV10 relaxation of the starting surface in our DFT code, with other functionals' single points (64 atoms): 7,246 s on 16 vCPUs (Intel Xeon).", "r²SCAN+rVV10 relaxations of a gas in our DFT code, with other functionals' single points, 7 runs (1 to 5 atoms): 29 to 3,836 s each on 8 vCPUs (AMD EPYC, AMD EPYC 9755, Intel Xeon).", "relaxations with the treatment undone, on the learned potential PET-MAD-S (1.6): 17 s on 32 vCPUs (AMD EPYC 9755).", "r²SCAN+rVV10 relaxations of the surfaces that products leave behind, in our DFT code, with other functionals' single points, 3 runs (63 to 66 atoms): 1,274 to 4,784 s each on 32 vCPUs (AMD EPYC, AMD EPYC 9755).", "basin hopping on the learned potentials PET-MAD-XS and PET-MAD-S (1.6), 2 runs (68 atoms): 618 to 679 s each on 16 vCPUs (AMD EPYC, Intel Xeon).", "r²SCAN+rVV10 relaxations of a coverage's candidates in our DFT code, with other functionals' single points (68 atoms): 4,539 s on 32 vCPUs (Intel Xeon 6975P-C).", "relaxations with a learned potential, and not DFT (68 atoms): 1 s on one shared H100."]}